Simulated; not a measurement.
{"formula": "Nb2MoO6", "space_group": "C2/m", "property": "magnetic ground state among collinear orders", "method": {"name": "r²SCAN+U (U = 2.7 eV on Mo)", "program": "dft", "known_error": "On oxides and halides with a U in our tests, it told rightly whether a magnet has a net moment or is an antiferromagnet in 158 of 184, missed measured ordered moments by 0.3 μB on average, and gave an order to 10 of 11 that really have none. Its competing phases and elements may have used one too. Put on one zero, their energies agreed within 0.13 meV per atom in nine of ten, but about one magnetic run in fifty ended in another state."}, "notes": ["The moments are spins alone, and a site's is that within a sphere whose radius is about 0.4 of its atom's shortest bond. That holds only a third to three quarters of a 4d or 5d ion's spin.", "The gap in r²SCAN+U may be too narrow, but a U on Mo or W can also open a gap in a crystal that is really a metal."], "caution": "Some of these results are doubtful; see the notes after them.", "values": {"magnetic_order": "ferrimagnetic", "kind_of_order_is_decided_in_this_method": true, "net_moment_μB_per_formula_unit": 2.0, "magnetisation_T": 0.24, "site_moments_μB": {"Nb": [0.01, -0.15, -0.32], "Mo": 1.63}, "list_of_orders_from_another_structure_or_filling": [{"order": "parallel spins", "energy_meV_per_magnetic_atom": 0}, {"order": "spins opposed in half of the Mo–Mo pairs at 3.25 Å, all at 3.98 Å and 1/4 at 7.98 Å", "energy_meV_per_magnetic_atom": 14.7}, {"order": "spins opposed in all of the Mo–Mo pairs at 3.25 Å, none at 3.98 Å and half at 7.98 Å", "energy_meV_per_magnetic_atom": 17.5}, {"order": "spins opposed in none of the Mo–Mo pairs at 3.25 Å, none at 3.98 Å and all at 7.98 Å", "energy_meV_per_magnetic_atom": 22}]}, "structure": {"cell": {"a": 15.665, "b": 3.231, "c": 4.005, "beta": 104.56}, "sites": [["Nb", "4i", 0.3292, 0, 0.3425], ["Mo", "2a", 0, 0, 0], ["O", "4i", 0.1139, 0, 0.8097], ["O", "4i", 0.2671, 0, 0.754], ["O", "4i", 0.4355, 0, 0.7101]], "relaxed_in": "r²SCAN+U (U = 2.7 eV on Mo)", "starting_structure": "a calculated one from the Alexandria database"}, "ground_state": {"method": "r²SCAN+U", "program": "dft", "energy_above_hull_meV_per_atom": 85}, "notes_on_the_results": {"notes": ["By their coarse meshes of k-points, the list's energies can be several meV off.", "The runs in the list of orders had another structure, spin state or filling of the orbitals than the ground state, so their energies don't measure the coupling of its spins.", "The lowest calculated mixture of competing phases rests on the fitted energy of Mo, with which that metal's compounds are usually off by 0.1 eV for each of its atoms, and seldom by over 0.3. Alloys and other metal-rich compounds of Mo are left out in r²SCAN+U, and one of them might lower the mixture.", "This is the lowest state found from ten collinear starts. The list's distances and energies, per Mo, are from rougher runs with fewer k-points, on the structure to which parallel spins first relaxed. With the two compared states relaxed and with the full k-points, the best other state of short period whose large spins aren't parallel lies 26 meV per Mo higher. An order that turns over less often, as with two layers up and two down, lies closer to parallel spins, at +22 meV per Mo with the full k-points, but isn't counted as the best other state. The list leaves out further states, from +29 up.", "Parallel spins gain 26 meV per Mo by a distortion that changes the crystal's symmetry, to which an opposed order led, and the comparison allows for that.", "A distortion to a lower symmetry shifts atoms by up to 0.08 Å, which is averaged out in the structure that is given. Before that averaging, Mo has 6 O at 2.08 to 2.11 Å.", "The electrons with a U may settle in several states, and this is the lowest that a search found in this cell.", "A U works against bonds between atoms of Mo or W, and favours moments in their place: in our tests with r²SCAN, it removed the pairs of MoO₂'s measured structure, and took the real La₂Mo₂O₇ from 9 to 67 meV per atom above the hull. Here such atoms have moments and lie near enough to bond, so those moments, the structure and any gap may be false, and the crystal may seem more stable than it is."]}}